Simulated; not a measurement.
{"formula": "ScPdCuZn", "space_group": "F-43m", "property": "orbital make-up of the electronic states", "method": {"name": "r²SCAN, with Löwdin's projections of the states", "program": "our DFT code", "known_error": "In our tests on 61 crystals, our DFT code and VASP agreed within 0.05 eV on a centre and 1 point on a share nine times in ten, but another choice of orbitals often changes a share by 10 to 60% of itself, and typically moves a centre by 0.1 eV, or by 0.3 for an early metal's d and 0.7 for a metal's p."}, "notes": ["Our DFT code projects the states on free atoms' orbitals, made orthogonal by Löwdin's method, and our own script averages over energy, so counts and shares are approximate.", "A shell's centre is the mean energy of the middle 80% of its filled states, over all its element's atoms, and its marks are the means around their 10% and 90% points. Its count includes its share of the bonds, so a formally empty shell has one too.", "In our tests against measurement (in arXiv:1505.05245 and arXiv:2007.11150), r²SCAN put the d states of Zn and Cd 1.6 to 3.2 eV too high.", "Energies are from the Fermi level, and states are counted down to −12 eV, or −17 for Sc 3d and Zn 3d. A shell may have gaps between its marks, so its centre is a mean and needn't be a level. Weight in a distant band can pull a mark far out, and the centre too.", "Densities of states are of both spins, and are converged to about 5%, except beside narrow peaks and in dips. Those at the Fermi level are averaged over about 0.1 eV, so beside a steep edge they take in its tail.", "The d shell of Sc is wide enough to take in part of the neighbours' states, so its weight in the filled states and at the Fermi level can be too high."], "caution": "Some of these results are doubtful; see the notes after them.", "structure": {"cell": {"a": 6.243}, "sites": [["Sc", "4a", 0, 0, 0], ["Pd", "4c", 0.25, 0.25, 0.25], ["Cu", "4d", 0.75, 0.75, 0.75], ["Zn", "4b", 0.5, 0.5, 0.5]], "relaxed_in": "r²SCAN", "starting_structure": "a calculated one from the Open Quantum Materials Database"}, "values": {"filled_shells": {"Sc 3d": {"electrons_per_atom": 2.0, "centre_eV": -2.41, "lower_mark_eV": -5.3, "upper_mark_eV": -0.2}, "Pd 4d": {"electrons_per_atom": 9.4, "centre_eV": -3.51, "lower_mark_eV": -4.9, "upper_mark_eV": -2.4}, "Cu 3d": {"electrons_per_atom": 9.7, "centre_eV": -3.25, "lower_mark_eV": -4.0, "upper_mark_eV": -2.6}, "Zn 3d": {"electrons_per_atom": 10.0, "centre_eV": -7.23, "lower_mark_eV": -7.4, "upper_mark_eV": -6.9}}, "states_at_the_fermi_level_per_eV_per_atom": 0.49, "mean_states_per_eV_per_atom_in_ranges_from_the_fermi_level": {"−1.5 to 0 eV": 0.45, "−0.3 to 0 eV": 0.5, "0 to 0.3 eV": 0.49, "0 to 1.5 eV": 0.42}, "shares_at_the_fermi_level_percent": {"Sc 3d": 46, "Pd 4d": 8, "Cu 3d": 5, "the rest": 41}, "states_at_the_fermi_level_per_eV_per_atom_of_its_element": {"Sc 3d": 0.89, "Pd 4d": 0.16, "Cu 3d": 0.093, "Zn 3d": 0.008}}, "ground_state": {"method": "r²SCAN", "program": "our DFT code", "energy_above_hull_meV_per_atom": 58, "magnetic_order": "none"}, "notes_on_the_results": {"notes": ["Within 1.5 eV of the Fermi level the density of states, per eV and atom and averaged over about 0.1 eV, is highest (0.60) at +0.65 eV. It stays above half of that from −1.33 to +1.08 eV. Within 1.5 eV of the Fermi level it is lowest (0.19) at +1.30 eV.", "The rest of the states lies in shells that aren't named, such as most elements' outer s, or in no orbital, as between the atoms. At the Fermi level it is so large that the named shells are a poor description. Most metals' empty p shells aren't projected on, so their neighbours' counts and shares take in part of that weight."]}, "run_times": {"this_property": ["Our DFT code, r²SCAN single point with density of states (4 atoms, 10×10×10 k-mesh, 18×18×18 k-mesh for the density of states): 19 s on 4 vCPUs (AMD EPYC)."]}}